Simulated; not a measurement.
{"formula": "Na14Cd2O9", "space_group": "P-3", "property": "point defect", "of": {"defect": "Cd vacancy"}, "method": {"name": "r²SCAN supercell at one k-point, searched from several starting structures in PBEsol, corrected for its size, and set against HSE06's band edges", "program": "VASP 6.6.1, with our DFT code for the band edges and the permittivity, and pydefect 0.10.1 for the correction"}, "notes": ["Charges from +2 to −2 were calculated, in a supercell of 75 atoms whose images lie 11.5 Å apart. There, at one mean-value k-point, away from Γ, VASP relaxed 26 defect structures with PBEsol, and then, with r²SCAN, the best at each charge that the defect held. A relaxation stops, often at its first step in the second functional, once it is predicted to gain under 4 meV more in the first or 8 meV in the second, and that gain is counted. One that runs out of steps may have up to 50 meV left. The size correction (after Kumagai and Oba) uses a static permittivity of 6.6 to 7.7 by axis.", "At a charge of 0 or above, the vacancy's holes can bond the anions around it in many ways. So further starting structures brought those anions together, or moved one towards the empty site. The most promising new structures, if any, were also relaxed in r²SCAN, and count where it finds them clearly lower. A still lower one isn't ruled out.", "Only the nearest neighbours are listed, so longer bonds may be left out.", "The remaining notes are on the crystal's structure and ground state.", "The gap of an oxide of Zn, Cd, In or tetravalent Sn in r²SCAN is often half the real one."], "caution": "Some of these results are doubtful; see the notes after them.", "values": {"stable_charges": null, "transition_levels": null, "formation_energy_with_fermi_level_at_valence_band_top_eV": null, "formation_energy_with_fermi_level_in_mid_gap_eV": null}, "structure": {"cell": {"a": 6.728, "c": 9.374}, "sites": [["Na", "2c", 0, 0, 0.2539], ["Na", "6g", 0.0411, 0.3583, 0.0922], ["Na", "6g", 0.0609, 0.6867, 0.4094], ["Cd", "2d", "1/3", "2/3", 0.7403], ["O", "1a", 0, 0, 0], ["O", "2d", "1/3", "2/3", 0.9753], ["O", "6g", 0.0388, 0.6947, 0.6598]], "relaxed_in": "r²SCAN", "starting_structure": "a calculated one from the Materials Project"}, "ground_state": {"method": "r²SCAN", "program": "our DFT code", "energy_above_hull_meV_per_atom": 2, "magnetic_order": "none"}, "notes_on_the_results": {"notes": ["The band edges are HSE06's, by our DFT code, 2.9 eV apart. Aligned by the mean electrostatic potential, HSE06's valence-band top lies 0.69 eV below r²SCAN's, and its conduction-band bottom 0.19 eV above r²SCAN's, whose gap is 2.00 eV with the supercell's settings. Unless it is said below, a deep level stays put while those edges move, so its depth changes by that edge's shift.", "The defect's levels aren't settled, since at a charge of 0 a run didn't finish or didn't settle.", "The study goes on without counting those runs of the defect, so none of the numbers below is settled. That leaves no calculated state at a charge of 0, though one there may be stable. It may lie far lower, so any formation energy below may be far too high, and any charge beyond those that were calculated is a guess. As the Fermi level rises through the gap, the defect's charge goes from +1 to −1, then −2. (+1/−1) isn't settled: at a charge of 0, a state that holds its hole may be missing. The charge of +1 may not be stable at all, since the state at a charge of 0 may lie lower. (−1/−2) lies 2.37 eV above the valence-band top and 0.52 eV below the conduction-band bottom: its hole traps itself on a single O (one with 6 Na neighbours). That comes from the closed shell's own orbital, counted from the band edge, which avoids the self-interaction that spreads such a carrier. This level moves with that edge, so HSE06's shift is no part of its depth.", "At a charge of −2, its 4 nearest O (at first 2.21 Å away) move about 0.2 Å outwards. At a charge of +1, with one unpaired electron and 72% of the atoms' spin on two O, one O atom nearby moves 2.4 Å, into the empty site, and then has 1 O at 1.47 Å. At a charge of −1 the defect has the trapped hole. 83% of its orbital is on one O. The O's 6 bonds to Na, of 2.17 to 2.28 Å, lengthen by between 0.03 and 0.13 Å.", "Formation energy, not settled: 2.06 eV with the Fermi level in mid-gap (2.36 eV at the valence-band top and 0.10 eV at the conduction-band bottom), under the conditions of growth that favour the defect most, with a chemical potential, counted from the element at 0 K, of −1.76 eV for Cd, in equilibrium with O₂ gas at 1000 K and 1 bar, solid Na₂O from the Materials Project and solid Na₆CdO₄ from Alexandria. Under the conditions that favour it least, it costs 1.76 eV more. These energies put the crystal 2 meV per atom above its competing phases of other formulas, which is within the functional's error, so it is taken as level with them, which narrows the chemical potentials' range or fixes them.", "At a charge of −1 the defect can capture an electron from the conduction-band bottom, which frees 0.52 eV. Its luminescence isn't settled, since its levels aren't, so these numbers are only for information. The atoms then move, by 2.1 amu^½ Å in mass-weighted distance, and give 0.67 eV to phonons, which is more than that, so it gives off no light. Of that relaxation, 0.32 eV is the correction for the cell's size, mostly for the ions' polarisation beyond it. The motion and its forces are only those within the cell. By the forces that set off that motion, the phonons' mean energy is 39 meV, and so the Huang–Rhys factor is 17. The two states' parabolas cross 0.01 eV up, which is the classical barrier to capture without light. Any error in HSE06's gap passes into these energies.", "These further numbers aren't settled. By r²SCAN's own states, at +2, +1, −1 and −2, without the trapped one, (+1/−1) lies 0.77 eV above the valence-band top."], "on_the_method": {"known_error": "This sort of defect wasn't checked systematically, but donors' levels deeper than 0.1 eV were 0.4 eV from measured ones on average, and anion vacancies' 0.6 eV; formation energies were 0.5 eV off for Schottky and Frenkel pairs, nearly all in halides, and a like calculation of neutral oxygen vacancies was 0.8 eV off."}}, "run_times": {"this_property": ["Our DFT code, r²SCAN single point (25 atoms, 24 k-points): 13 s on 4 vCPUs (AMD EPYC).", "Our DFT code, HSE06 single point (25 atoms, 24 k-points): 55 s on 16 vCPUs (AMD EPYC).", "Our DFT code, r²SCAN single point with band energies (25 atoms, 48 k-points, bands at 4 k-points): 16 s on 4 vCPUs (AMD EPYC).", "Our DFT code, r²SCAN DFPT Γ-point phonons, permittivity and Born charges with their ground state (25 atoms, 48 k-points, further k-points of its own for the field's response): 73 s on 16 vCPUs (AMD EPYC).", "pydefect, finite-size charge corrections, 28 runs: 2 to 5 s each on 4 vCPUs (AMD EPYC), summing to 86 s.", "Its runs, timed or not, include those on the perfect crystal, and any on an element, but not those behind its hull of competing phases."]}}